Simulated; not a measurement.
{"formula": "BaPd2InGe", "space_group": "P4/nmm", "property": "orbital make-up of the electronic states", "method": {"name": "r²SCAN, with Löwdin's projections of the states", "program": "our DFT code", "known_error": "In our tests on 61 crystals, our DFT code and VASP agreed within 0.05 eV on a centre and 1 point on a share nine times in ten, but another choice of orbitals often changes a share by 10 to 60% of itself, and typically moves a centre by 0.1 eV, or by 0.3 for an early metal's d and 0.7 for a metal's p."}, "notes": ["Our DFT code projects the states on free atoms' orbitals, made orthogonal by Löwdin's method, and our own script averages over energy, so counts and shares are approximate.", "A shell's centre is the mean energy of the middle 80% of its filled states, over all its element's atoms, and its marks are the means around their 10% and 90% points. Its count includes its share of the bonds, so a formally empty shell has one too.", "Energies are from the Fermi level, and states are counted down to −12 eV, or −17 for Ba 5p, In 5s, In 5p, Ge 4s and Ge 4p. A shell may have gaps between its marks, so its centre is a mean and needn't be a level. Weight in a distant band can pull a mark far out, and the centre too.", "Densities of states are of both spins, and are converged to about 5%, except beside narrow peaks and in dips. Those at the Fermi level are averaged over about 0.1 eV, so beside a steep edge they take in its tail.", "The rest of the states lies in shells that aren't named, such as most elements' outer s, or in no orbital, as between the atoms. Most metals' empty p shells aren't projected on, so their neighbours' counts and shares take in part of that weight.", "The empty d shell of Ba is projected on for the shares, and not for the counts.", "The d shell of Ba is wide enough to take in part of the neighbours' states, so its weight at the Fermi level can be too high.", "These states are calculated without spin–orbit coupling, which would split Ba 5p and In 5p."], "values": {"filled_shells": {"Ba 5p": {"electrons_per_atom": 6.0, "centre_eV": -13.46, "lower_mark_eV": -13.6, "upper_mark_eV": -12.4}, "Pd 4d": {"electrons_per_atom": 9.4, "centre_eV": -3.19, "lower_mark_eV": -4.4, "upper_mark_eV": -2.0}, "In 5s": {"electrons_per_atom": 1.3, "centre_eV": -5.44, "lower_mark_eV": -7.8, "upper_mark_eV": -1.2}, "In 5p": {"electrons_per_atom": 2.1, "centre_eV": -2.81, "lower_mark_eV": -7.3, "upper_mark_eV": -0.2}, "Ge 4s": {"electrons_per_atom": 1.6, "centre_eV": -8.68, "lower_mark_eV": -9.6, "upper_mark_eV": -3.2}, "Ge 4p": {"electrons_per_atom": 3.0, "centre_eV": -2.89, "lower_mark_eV": -5.0, "upper_mark_eV": -0.4}}, "states_at_the_fermi_level_per_eV_per_atom": 0.62, "mean_states_per_eV_per_atom_in_ranges_from_the_fermi_level": {"−1.5 to 0 eV": 0.46, "−0.3 to 0 eV": 0.58, "0 to 0.3 eV": 0.66, "0 to 1.5 eV": 0.48}, "shares_at_the_fermi_level_percent": {"In 5p": 27, "Ge 4p": 24, "Ba 5d": 19, "Pd 4d": 18, "Ge 4s": 2, "In 5s": 2, "the rest": 8}, "states_at_the_fermi_level_per_eV_per_atom_of_its_element": {"Ba 5d": 0.6, "Pd 4d": 0.28, "In 5s": 0.051, "In 5p": 0.84, "Ge 4s": 0.052, "Ge 4p": 0.75}}, "structure": {"origin_choice": 2, "cell": {"a": 4.549, "c": 10.927}, "sites": [["Ba", "2c", 0.25, 0.25, 0.2357], ["Pd", "2a", 0.75, 0.25, 0], ["Pd", "2c", 0.25, 0.25, 0.6515], ["In", "2b", 0.75, 0.25, 0.5], ["Ge", "2c", 0.25, 0.25, 0.8917]], "relaxed_in": "r²SCAN", "starting_structure": "a calculated one from the Open Quantum Materials Database"}, "ground_state": {"method": "r²SCAN", "program": "our DFT code", "energy_above_hull_meV_per_atom": 24, "magnetic_order": "none"}, "notes_on_the_results": {"notes": ["Within 1.5 eV of the Fermi level the density of states, per eV and atom and averaged over about 0.1 eV, is highest (0.68) at +0.15 eV. It stays above half of that from −1.08 to +1.33 eV. Within 1.5 eV of the Fermi level it is lowest (0.30) at −1.20 eV."]}, "run_times": {"this_property": ["Our DFT code, r²SCAN single point with density of states, 2 runs (10 atoms, 256 k-points, 1,350-point k-mesh for the density of states): 22 to 24 s each on 16 vCPUs (AMD EPYC).", "Of these, the runs added for the analysis of the shells (methods run: r²SCAN) used 5.9 vCPU-minutes.", "Of these, the runs added for the analysis of the Fermi level (methods run: r²SCAN) used 6.4 vCPU-minutes.", "A calculation may also rest on runs that weren't added for it."]}}